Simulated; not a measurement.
{"formula": "TiPS", "space_group": "Immm", "property": "Bader charges", "method": {"name": "r²SCAN, with Bader's analysis of the density", "program": "our DFT code", "known_error": "In our tests on over 100 crystals, our DFT code's and VASP's mean charges of an element differed by 0.01 e in the median, and by about 0.3 e at most, in perchlorates, where our DFT code's match a calculation with all the electrons."}, "notes": ["A Bader charge is not an oxidation state: in a salt it's usually smaller, and in an alloy it also counts how the atoms share the space.", "Our own script averages the atoms' charges, and gives any maximum of the density on a bond between two like atoms of a non-metal or metalloid to those atoms.", "Electrons between the atoms, as in an electride, count as an atom's unless the density has a maximum there."], "caution": "The crystal's structure or ground state is in some doubt; see the notes after the results.", "values": {"mean_charges_e": {"Ti": 1.67, "P": -0.73, "S": -0.94}, "mean_basin_volumes_Å3": {"Ti": 8.9, "P": 18.3, "S": 19.1}}, "structure": {"cell": {"a": 3.348, "b": 4.731, "c": 11.707}, "sites": [["Ti", "4i", 0, 0, 0.3681], ["P", "4g", 0, 0.2356, 0], ["S", "4j", 0.5, 0, 0.2125]], "relaxed_in": "r²SCAN", "starting_structure": "a calculated one from the Alexandria database"}, "ground_state": {"method": "r²SCAN", "program": "our DFT code", "energy_above_hull_meV_per_atom": 21, "magnetic_order": "none"}, "notes_on_the_results": {"notes": ["The remaining notes are on the crystal's structure and ground state.", "The ground state's bands, in r²SCAN, touch or overlap only slightly, and that functional can close a real gap."]}, "run_times": {"this_property": ["Our DFT code, r²SCAN single point with Bader charges (6 atoms, 1,125 k-points): 14 s on 4 vCPUs (AMD EPYC)."]}}